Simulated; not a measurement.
{"formula": "BaNiCr2O8", "space_group": "R-3", "property": "orbital make-up of the electronic states", "method": {"name": "r²SCAN+U (U = 2.4 eV on Ni and 1 eV on Cr), with Löwdin's projections of the states", "program": "our DFT code", "known_error": "In our tests on eleven compounds of Cr to Ni, VASP's U, which acts on other orbitals than our DFT code's, gave the d states 1 to 9 points more of the valence edge, in one made the lowest empty state another band's, and moved the d states' centre up by up to 0.4 eV and the anion's p down by up to 0.6 in the five where those were compared, while another choice of orbitals often changes a share by 10 to 60% of itself."}, "notes": ["Our DFT code projects the states on free atoms' orbitals, made orthogonal by Löwdin's method, and our own script averages over energy, so counts and shares are approximate.", "A shell's centre is the mean energy of the middle 80% of its filled states, over all its element's atoms, and its marks are the means around their 10% and 90% points. Its count includes its share of the bonds, so a formally empty shell has one too.", "What a shell has below the lowest energy that is counted, as in the 2s bands of N, O and F, is left out, so its count can be short.", "Energies are from the valence-band top, and states are counted down to −12 eV, or −17 for Ba 5p. A shell may have gaps between its marks, so its centre is a mean and needn't be a level. Weight in a distant band can pull a mark far out, and the centre too.", "The U lowers the filled states of the shell that it acts on and raises the empty ones, so these figures depend on its size.", "The shares of the highest filled and the lowest empty state are means over any states that are degenerate with them. Those within 0.3 eV can differ, since a flatter band nearby can outweigh that state.", "The rest of the states lies in shells that aren't named, such as most elements' outer s, or in no orbital, as between the atoms. Most metals' empty p shells aren't projected on, so their neighbours' counts and shares take in part of that weight.", "The empty d shell of Ba is projected on for the shares, and not for the counts.", "The d shell of Ba is wide enough to take in part of the neighbours' states, so its weight in the filled states can be too high.", "These states are calculated without spin–orbit coupling, which would split Ba 5p.", "The remaining notes are on the crystal's structure and ground state.", "In our tests on oxides of divalent Mn or Ni, the gap in r²SCAN with a U was mostly too narrow, by up to 1.8 eV.", "r²SCAN+U can choose the wrong magnetic order, or give one to a crystal that really has none."], "caution": "The crystal's structure or ground state is in some doubt; see the notes after the results.", "values": {"filled_shells": {"Ba 5p": {"electrons_per_atom": 5.9, "centre_eV": -10.64, "lower_mark_eV": -10.7, "upper_mark_eV": -10.0}, "Ni 3d": {"electrons_per_atom": 8.1, "centre_eV": -2.32, "lower_mark_eV": -5.0, "upper_mark_eV": -0.5}, "Cr 3d": {"electrons_per_atom": 3.9, "centre_eV": -3.93, "lower_mark_eV": -5.0, "upper_mark_eV": -2.4}, "O 2p": {"electrons_per_atom": 4.8, "centre_eV": -2.48, "lower_mark_eV": -4.6, "upper_mark_eV": -0.7}}, "shares_within_0.3_eV_of_the_valence_band_top_percent": {"O 2p": 76, "Ni 3d": 19, "Cr 3d": 2, "the rest": 2}, "shares_within_0.3_eV_of_the_conduction_band_bottom_percent": {"Cr 3d": 54, "O 2p": 35, "Ni 3d": 4, "Ba 5d": 2, "the rest": 5}, "shares_of_the_highest_filled_state_percent": {"O 2p": 78, "Ni 3d": 19, "Cr 3d": 1, "Ba 5d": 1, "the rest": 2}, "shares_of_the_lowest_empty_state_percent": {"Cr 3d": 53, "O 2p": 30, "Ni 3d": 10, "Ba 5d": 2, "the rest": 4}, "other_spins_edge_below_the_valence_band_top_eV": 0.39, "other_spins_edge_above_the_conduction_band_bottom_eV": 0.03, "top_and_bottom_have_opposite_spins": true}, "structure": {"cell": {"a": 5.009, "c": 21.837}, "sites": [["Ba", "3a", 0, 0, 0], ["Ni", "3b", 0, 0, 0.5], ["Cr", "6c", 0, 0, 0.2427], ["O", "6c", 0, 0, 0.318], ["O", "18f", 0.0106, 0.3618, 0.8879]], "relaxed_in": "r²SCAN+U (U = 2.4 eV on Ni and 1 eV on Cr)", "starting_structure": "a calculated one from the Alexandria database"}, "ground_state": {"method": "r²SCAN+U", "program": "our DFT code", "energy_above_hull_meV_per_atom": 31, "magnetic_order": "ferromagnetic", "kind_of_order_is_decided_in_this_method": false}, "notes_on_the_results": {"notes": ["The highest energy at which Ba 5p holds most of the states is −10.46 eV, and the next band begins 5.00 eV above that.", "The remaining notes are on the crystal's structure and ground state.", "The magnetic order is undecided, since the lowest states are too close to rank with confidence."]}, "run_times": {"this_property": ["Our DFT code, r²SCAN+U single point with density of states, 2 runs (12 atoms, 6×6×6 k-mesh, 13×13×13 k-mesh for the density of states, spin-polarised): 55 to 68 s each on 16 vCPUs (AMD EPYC).", "Of these, the runs added for the analysis of the shells (methods run: r²SCAN+U) used 18 vCPU-minutes.", "Of these, the runs added for the analysis of the band edges (methods run: r²SCAN+U) used 15 vCPU-minutes.", "A calculation may also rest on runs that weren't added for it."]}}